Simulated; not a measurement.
{"formula": "CsMgAuS2", "space_group": "Cmme", "property": "electric field gradients and quadrupole couplings", "method": {"name": "r²SCAN+rVV10", "program": "dft", "known_error": "These runs use's own PAW data, which differ from the ground state's."}, "notes": ["The gradients are for atoms at rest. Vzz is the tensor's principal value of largest size. A coupling is the size of eQVzz/h, for the isotope's tabulated quadrupole moment Q (Stone, IAEA, INDC(NDS)-0833, 2021).", "Spin–orbit coupling is left out, which can move the gradients at and beside Au. In our tests it moved some heavy elements' by next to nothing, and Bi's in Bi₂Se₃ by over half.", "The remaining notes are on the crystal's structure and ground state.", "The gap in r²SCAN+rVV10 is typically 20 to 30% too narrow, by our tests.", "With spin–orbit coupling a gap in r²SCAN+rVV10 is usually too narrow, so it needn't be nearer the real one than the gap without."], "structure": {"cell": {"a": 6.327, "b": 14.029, "c": 5.972}, "sites": [["Cs", "4g", 0, 0.25, 0.2798], ["Mg", "4a", 0.25, 0, 0], ["Au", "4d", 0, 0, 0.5], ["S", "8m", 0, 0.1058, 0.8004]], "relaxed_in": "r²SCAN+rVV10", "starting_structure": "a calculated one, made by putting other elements into a structure from the Materials Project or the Crystallography Open Database and relaxing it with the learned potential PET-OMat"}, "values": {"sites": {"Cs": {"Vzz_1e21_V_per_m2": 2.92, "asymmetry": 0.43, "isotope": "133Cs", "quadrupole_coupling_size_MHz": 0.242, "highest_NQR_line_MHz": 0.051}, "Mg": {"Vzz_1e21_V_per_m2": 1.38, "asymmetry": 0.21, "isotope": "25Mg", "quadrupole_coupling_size_MHz": 6.64, "highest_NQR_line_MHz": 1.97}, "Au": {"Vzz_1e21_V_per_m2": -52.4, "asymmetry": 0.52, "Vzz_axis": "towards a neighbouring S", "isotope": "197Au", "quadrupole_coupling_size_MHz": 693, "highest_NQR_line_MHz": 362}, "S": {"Vzz_1e21_V_per_m2": 8.56, "asymmetry": 0.14, "isotope": "33S", "quadrupole_coupling_size_MHz": 14.4, "highest_NQR_line_MHz": 7.21}}}, "ground_state": {"method": "r²SCAN+rVV10", "program": "dft", "energy_above_hull_meV_per_atom": 0, "magnetic_order": "none"}, "notes_on_the_results": {"notes": ["By Löwdin's projections in the DFT code, Au's d orbitals hold 9.69 electrons, and dxy + dx²−y² − (dxz + dyz)/2 − dz² is +0.22, with z along the axis of Vzz. These counts move charge from anions to cations, so they compare only between sites with like neighbours, and to about 0.03 electron. A positive imbalance makes Vzz more positive, but uneven p orbitals, which aren't counted, often outweigh it.", "The gradient at Au is less sure than the known error says. Those of linear gold(I) were 11 to 38% too small, and those of square-planar gold(III) up to 1.9 mm/s off, most of all where the measured one is near zero."]}, "run_times": {"this_property": ["r²SCAN+rVV10 single point with electric field gradients (10 atoms, 160 k-points): 39 s on 4 vCPUs (Intel Xeon).", "r²SCAN+rVV10 single point (10 atoms, 160 k-points): 25 s on 4 vCPUs (AMD EPYC).", "Together these used 4.3 vCPU-minutes."]}}